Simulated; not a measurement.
{"step": "chd* → cyclo[CH2CHCHCHCHCH]* + H*", "abbreviations": {"chd": "1,3-cyclohexadiene, C6H8"}, "face": "CsCl-type RuSi(110)", "about": "Part of a network of reactions for the thermal atomic layer deposition of RuSi on itself. The slab was cut from the crystal at rev-vdW-DF2's lattice (a = 2.931 Å), and is 6.3 Å thick, with its lowest 50% of atoms held and Ru and Si outermost. In rev-vdW-DF2 it had the lowest surface energy of 8 endings of 5 low-index faces that aren't polar, each in its smallest cell, at chemical potentials midway between those of the film's equilibria with its two neighbouring solids. In rev-vdW-DF2's tests of this slab with Cl, CO and an adatom, a finer k-mesh than the energies' moved an energy of adsorption by up to 0.03 eV (1.5%), a wider cell (where the site was the same) by 0.02 eV (1.1%), and more held layers by 0.04 eV (2.2%), where the percentages are of those energies' mean size. The film is taken to be this form of the crystal, though it may grow in another, or be amorphous.", "method": "Plane-wave PAW DFT in our DFT code. rev-vdW-DF2 made the structures and vibrations, from starts that learned potentials proposed, and r²SCAN+rVV10, optB88-vdW and RPBE are single points on those structures. optB88-vdW is close kin to rev-vdW-DF2, so their agreement shows little, and RPBE has no dispersion, so it binds large fragments too weakly. A star marks what is adsorbed. Each fragment is alone in its cell on a clean face, where a film that grows is crowded and rough. Energies are electronic, with no zero-point energy unless they say so. The slab is Ru32Si32, with its lowest 32 atoms held, in a cell of 0.97 nm² by 22.5 Å, with a dipole correction. Its k-mesh is 2×2 shifted for structures and 3×3 for energies, which are extrapolated from a Gaussian smearing of 0.2 eV. Each energy had a search for lower electronic states. rev-vdW-DF2's also tested for a magnet, and the other methods have spin only where it found one. Wavenumbers are with the slab held still, so by the reduced mass the stretch of a bond to one of its atoms is too low, by up to about half where that atom is much the lighter. Reactants and products are each at their lowest found, and apart, from runs that aren't among those timed here. Free molecules and solids were relaxed in rev-vdW-DF2 too, in cells and meshes of their own, and each method has one cutoff for them and the slab. Atoms count as bonded within 1.22 times the sum of their covalent radii plus 0.1 Å, and hollows of different stacking aren't told apart.", "search": "The learned potential PET-MAD began 18 scans and 40 guesses with the bonds half made, and refined the lowest, which it also tried at 24 other places. Another learned potential climbed from 32 copies of the lowest tops. DFT tried 4 of the lowest paths, and a lower one may exist. Moves between sites and conformers are taken to be faster than the step. One calculator jumped between all these structures, which is the likely cause of any warning on its trajectory's energy.", "known_errors": ["Against 15 barriers of small molecules on Ru, Rh, Ir and NiAl, derived from measurements (three are those of functionals that match molecular beams, one of them RPBE), the mean absolute error was 0.41 eV (46% of the mean size) in rev-vdW-DF2, 0.50 (55%) in r²SCAN+rVV10, 0.35 (39%) in optB88-vdW and 0.16 (18%) in RPBE. On average rev-vdW-DF2 put the 7 from the gas 0.56 eV (77%) too low, the 5 splittings on the surface 0.29 eV (31%) too low and the 3 recombinations 0.28 eV (22%) too high. In rev-vdW-DF2, 29 differences between them of over 0.2 eV (0.87 on average) were 58% off, and 86% had the right sign. So rev-vdW-DF2 missed our pass mark (0.2 eV and 25%, with differences under 50% off and 85% right in sign). RPBE met it. Trends between faces are barely tested. No measured case had a halogen, a precursor or a large ligand, or was on Mo or a silicide.", "A random 162 steps were searched again on PET-MAD alone, about three times as hard and from another seed. In rev-vdW-DF2 its top was over 0.1 eV lower (about 14% of a typical barrier) in 24, and that much higher in 11. Only 10 of the lower ones were converged saddles that lead to the products, and those were at most 0.5 eV lower.", "As a test of the program alone, VASP made r²SCAN+rVV10 single points on the same structures for 1099 steps of smaller fragments without spin. Its barriers differed from our DFT code's by a mean 0.004 eV (0.6% of their mean size), and by at most 0.03."], "outcome": "The top is a saddle that was converged on DFT's forces, with a negative curvature along its mode. DFT relaxations from its two sides gave the structures before and after it. Those could stop at 0.05 eV/Å, so either may be a shelf and no true minimum.", "top_above_the_reactants_eV": {"rev-vdW-DF2": 0.89, "r²SCAN+rVV10": 0.97, "optB88-vdW": 0.91, "RPBE": 0.97, "range": "0.08 eV, 9% of their mean size (0.08 eV without RPBE)"}, "top_above_the_free_molecule_eV": {"rev-vdW-DF2": -0.64, "r²SCAN+rVV10": -0.7, "optB88-vdW": -0.5, "RPBE": 0.92, "range": "1.62 eV, 235% of their mean size (0.20 eV without RPBE)", "signs": "differ, but only by RPBE's"}, "reaction_energy_eV": {"rev-vdW-DF2": 0.16, "r²SCAN+rVV10": 0.17, "optB88-vdW": 0.19, "RPBE": 0.33, "range": "0.17 eV, 80% of their mean size (0.03 eV without RPBE)", "signs": "agree"}, "rates": {"about": "By transition-state theory, at kT/h over the highest in free energy of the top and the two sides, with no tunnelling, diffusion or count of equivalent paths. Where two fragments meet, a constant is per site, and is to be multiplied by both coverages. The adsorbate's atoms vibrate harmonically on a rigid slab, with imaginary modes and those under 50 cm⁻¹ raised to that, which understates the entropy of what is loosely bound.", "°C": [200, 300, 400], "forward": {"rev-vdW-DF2_zero_point_change_to_the_top_eV": -0.22, "rev-vdW-DF2_prefactor_over_the_top_at_300_°C_per_s": "7.2e+12", "log10_rate_constant_per_s": {"rev-vdW-DF2": [5.6, 7.0, 7.9], "r²SCAN+rVV10": [4.8, 6.3, 7.3], "optB88-vdW": [5.4, 6.8, 7.7], "RPBE": [4.8, 6.3, 7.3], "range": [0.8, 0.7, 0.6], "range_without_RPBE": [0.8, 0.7, 0.6]}}, "backward": {"rev-vdW-DF2_zero_point_change_to_the_top_eV": -0.08, "rev-vdW-DF2_prefactor_over_the_top_at_300_°C_per_s": "1.4e+13", "log10_rate_constant_per_s": {"rev-vdW-DF2": [6.1, 7.4, 8.3], "r²SCAN+rVV10": [5.3, 6.7, 7.7], "optB88-vdW": [6.2, 7.5, 8.4], "RPBE": [7.1, 8.2, 9.0], "range": [1.8, 1.5, 1.3], "range_without_RPBE": [0.9, 0.8, 0.7]}}, "from_the_gas": {"about": "Of an ideal gas that is trapped at every collision, and then either leaves or takes this step, on 15 sites a nm².", "collisions_per_site_and_s_at_10_Pa": [9000.0, 8200.0, 7600.0], "log10_chance_per_collision": {"rev-vdW-DF2": [0.0, 0.0, -0.1], "r²SCAN+rVV10": [0.0, 0.0, 0.0], "optB88-vdW": [0.0, -0.1, -0.5], "RPBE": [-13.6, -12.1, -10.9], "range": [13.6, 12.1, 10.9], "range_without_RPBE": [0.0, 0.1, 0.5]}}}, "in_rev-vdW-DF2": {"apart": {"chd*": "C to 1 Ru (×4)", "cyclo[CH2CHCHCHCHCH]*": "C to 1 Ru (×4); C to 1 Si", "H*": "H to 1 Ru"}, "along_the_path": {"before": {"eV_against_the_top_on_the_structures_mesh": -0.88, "parting_C10–H12_Å": 1.11, "bonded": "C to 1 Ru (×4)"}, "top": {"eV_against_the_top_on_the_structures_mesh": 0.0, "parting_C10–H12_Å": 1.65, "bonded": "C to 1 Ru (×3); H to 1 Ru"}, "after": {"eV_against_the_top_on_the_structures_mesh": -0.32, "parting_C10–H12_Å": 2.93, "bonded": "C to 1 Ru (×3); H to 1 Ru"}}, "at_the_top": {"bonds_to_the_slab_Å": {"C1–Ru(s)": [2.3], "C3–Ru(s)": [2.31], "C5–Ru(s)": [2.35], "H12–Ru(s)": [1.85]}, "own_bonds_Å": {"C1–C3": 1.48, "C3–C5": 1.41, "C5–C7": 1.52, "C7–C10": 1.51, "C1–C13": 1.43, "C10–C13": 1.4}, "bader_charge_e": -0.26, "bader_charges_e": {"C1": -0.11, "C3": -0.1, "C5": -0.11, "C7": 0.02, "C10": -0.07, "C13": -0.04}, "work_function_eV": {"clean": 5.14, "with_it": 4.23}, "d_band_centre_of_the_bonded_atoms_when_clean_eV": -1.33, "largest_move_of_a_slab_atom_Å": 0.25, "wavenumbers_cm-1": "847i 90 112 132 210 241 294 356 454 528 542 559 640 772 789 819 824 861 884 892 926 962 981 1069 1087 1139 1148 1174 1288 1307 1363 1385 1400 1427 1494 2683 2892 3040 3050 3057 3061 3070", "structure_Å": "C1 0.00 0.00 2.19; H2 -0.40 0.98 2.47; C3 -0.98 -1.11 2.17; H4 -2.01 -0.85 2.41; C5 -0.54 -2.44 2.31; H6 -1.29 -3.17 2.63; C7 0.88 -2.76 2.76; H8 0.81 -3.19 3.78; H9 1.31 -3.59 2.15; C10 1.82 -1.58 2.79; H11 2.72 -1.70 3.41; H12 2.79 -1.77 1.47; C13 1.33 -0.29 2.62; H14 1.98 0.57 2.84; Ru(s) 0.42 0.38 -0.04; Ru(s) -1.12 -2.07 0.07; Ru(s) 3.78 -2.01 -0.08"}}, "notes": ["No barrier was sought between the gas and its adsorbed state."], "run_times": ["a search for a fragment's poses with the learned potential PET-MAD (78 atoms): 543 s on 16 vCPUs (AMD EPYC).", "a search for a step's saddles with the learned potential PET-MAD (78 atoms): 1,362 s on 16 vCPUs (AMD EPYC).", "rev-vdW-DF2 search for a saddle and its ends in our DFT code, with the learned potential PET-MAD choosing the steps, 2 runs (78 atoms): 299 to 740 s each on 16 vCPUs (AMD EPYC).", "rev-vdW-DF2 relaxation of a slab in our DFT code (64 atoms): 22 s on 16 vCPUs (AMD EPYC).", "rev-vdW-DF2 single point on a slab in our DFT code, with a search for lower electronic states, 3 runs (64 to 78 atoms): 13 to 264 s each on 16 vCPUs (AMD EPYC).", "r²SCAN+rVV10 single point on a slab in our DFT code, with a search for lower electronic states, 2 runs (64 to 78 atoms): 57 to 111 s each on 16 vCPUs (AMD EPYC).", "optB88-vdW single point on a slab in our DFT code, with a search for lower electronic states, 2 runs (64 to 78 atoms): 25 to 37 s each on 16 vCPUs (AMD EPYC).", "RPBE single point on a slab in our DFT code, with a search for lower electronic states, 2 runs (64 to 78 atoms): 15 to 38 s each on 16 vCPUs (AMD EPYC).", "searches for saddles and their ends with a learned potential, and not DFT (78 atoms): 19 s on one shared H100.", "rev-vdW-DF2 force constants of an adsorbate by finite differences in our DFT code, 3 runs (78 atoms): 235 to 379 s each on 16 vCPUs (AMD EPYC)."]}